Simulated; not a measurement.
{"formula": "Ca3Pt2Au", "space_group": "Cmmm", "property": "electric field gradients and quadrupole couplings", "method": {"name": "r²SCAN", "program": "dft", "known_error": "These runs use's own PAW data, which differ from the ground state's."}, "notes": ["The gradients are for atoms at rest. Vzz is the tensor's principal value of largest size. A coupling is the size of eQVzz/h, for the isotope's tabulated quadrupole moment Q (Stone, IAEA, INDC(NDS)-0833, 2021). A site's number counts its element's sites in the structure's order.", "Spin–orbit coupling is left out, which can move the gradients at and beside Pt and Au. In our tests it moved some heavy elements' by next to nothing, and Bi's in Bi₂Se₃ by over half.", "We haven't compared a gradient at Pt with measurement, so the known error doesn't cover it."], "caution": "Some of these results are doubtful; see the notes after them.", "structure": {"cell": {"a": 4.969, "b": 14.851, "c": 3.533}, "sites": [["Ca", "2a", 0, 0, 0], ["Ca", "4i", 0, 0.3272, 0], ["Pt", "4j", 0, 0.1635, 0.5], ["Au", "2c", 0.5, 0, 0.5]], "relaxed_in": "r²SCAN", "starting_structure": "a calculated one from the Alexandria database"}, "values": {"sites": {"Ca1": {"Vzz_1e21_V_per_m2": 1.02, "asymmetry": 0.94, "isotope": "43Ca", "quadrupole_coupling_size_MHz": 1.01, "highest_NQR_line_MHz": 0.195}, "Ca2": {"Vzz_1e21_V_per_m2": 0.48, "asymmetry": 0.59, "isotope": "43Ca", "quadrupole_coupling_size_MHz": 0.477, "highest_NQR_line_MHz": 0.099}, "Pt": {"Vzz_1e21_V_per_m2": 2.26, "asymmetry": 0.83}, "Au": {"Vzz_1e21_V_per_m2": -1.47, "asymmetry": 0.4, "Vzz_axis": "along b", "isotope": "197Au", "quadrupole_coupling_size_MHz": 19.4, "highest_NQR_line_MHz": 9.95}}}, "ground_state": {"method": "r²SCAN", "program": "dft", "energy_above_hull_meV_per_atom": 33, "magnetic_order": "none"}, "notes_on_the_results": {"notes": ["At Au, a coarser mesh of k-points changes the gradient by 23%.", "By Löwdin's projections in the DFT code, Au's d orbitals hold 9.71 electrons, and dxy + dx²−y² − (dxz + dyz)/2 − dz² is 0.00, with z along the axis of Vzz. These counts move charge from anions to cations, so they compare only between sites with like neighbours, and to about 0.03 electron. A positive imbalance makes Vzz more positive, but uneven p orbitals, which aren't counted, often outweigh it.", "The gradient at Pt is what is left of large parts that cancel.", "The gradient at Au is less sure than the known error says. Those of linear gold(I) were 11 to 38% too small, and those of square-planar gold(III) up to 1.9 mm/s off, most of all where the measured one is near zero.", "At Ca1, Ca2 and Pt, a coarser mesh of k-points may change the gradient by up to a quarter, or by 0.04 × 10²¹ V/m² where it is small.", "Where the asymmetry is near 1, Vzz's sign and axis say little."]}, "run_times": {"this_property": ["r²SCAN single point with electric field gradients (6 atoms, 3,072 k-points): 2.9 min on 4 vCPUs (Intel Xeon).", "r²SCAN single point with electric field gradients on a coarser k-mesh as a check (6 atoms, 1,404 k-points): 34 s on 4 vCPUs (Intel Xeon).", "r²SCAN single point (6 atoms, 672 k-points): 16 s on 4 vCPUs (AMD EPYC).", "Together these used 15 vCPU-minutes."]}}